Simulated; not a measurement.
{"formula": "HfMoN2", "space_group": "Pnma", "property": "band gap", "method": {"name": "HSE06, without phonons or spin–orbit coupling", "program": "dft", "known_error": "In our tests HSE06 closed several narrow gaps, of up to 0.3 eV, and an optical one of 0.75 eV. A zero can also be false where the real crystal has a lower symmetry."}, "notes": ["The calculation keeps the crystal's symmetry, so it could miss a gap that needs orbitals or charges to order, or atoms to pair."], "structure": {"cell": {"a": 5.481, "b": 3.025, "c": 10.459}, "sites": [["Hf", "4c", 0.0896, 0.25, 0.1521], ["Mo", "4c", 0.4297, 0.25, 0.9059], ["N", "4c", 0.1575, 0.25, 0.7564], ["N", "4c", 0.2809, 0.25, 0.5026]], "relaxed_in": "r²SCAN", "starting_structure": "a calculated one from the Alexandria database"}, "values": {"band_gap_eV": 0.0}, "ground_state": {"method": "r²SCAN", "program": "dft", "energy_above_hull_meV_per_atom": 15, "band_gap_eV": 0.0, "band_gap_with_spin_orbit_eV": 0.0, "magnetic_order": "none"}, "run_times": {"this_property": ["HSE06 single point with band energies (16 atoms, 135 k-points, bands at 14 k-points): 9.2 min on 16 vCPUs (Intel Xeon).", "HSE06 single point (16 atoms, 135 k-points): 51 s on 16 vCPUs (AMD EPYC).", "Together these used 2.7 vCPU-hours."]}}